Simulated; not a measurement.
{"material": "amorphous Ta₅₆Mg₂₆Hf₁₁Zr₇ oxide", "family": "amorphous high-κ oxides", "design": {"base": "Ta", "second": "Mg", "second_percent": 26, "third": "Hf", "third_percent": 11, "fourth": "Zr", "fourth_percent": 7, "nitrogen": 0}, "nominal_atomic_percent": {"Hf": 3.64, "Mg": 8.61, "O": 66.89, "Ta": 18.54, "Zr": 2.32}, "method": "One cell of this glass, which learned potentials quenched from the melt and DFT then relaxed. One cell's values scatter about the glass's. Springs kept the hot anions from pairing. So fast a quench leaves more disorder than a real glass has, and the composition may really crystallise or unmix. VASP then calculated the cells in r²SCAN+rVV10 at one k-point, without spin. A cell counts as relaxed if no force is over 0.15 eV/Å. A learned potential proposes how the ions follow a strain or a field, and directions in which it slides are pinned. That can leave one cell's modulus a fifth too high. The moduli are Voigt's averages, an upper bound. Neighbours are counted within 1.32 times the cation's usual distance to its three nearest anions, and their means are over the cations. The mean bond length averages each kind of bond's median. The formation energy is from the elements' crystals and molecules, whose runs had their own cutoff and k-meshes, with no correction. The electrons' responses are plain r²SCAN's. The spectrum is of independent electrons on a finer mesh, with the empty bands raised by HSE06's shift. Tauc's line is fitted where α is 30,000 to 200,000 per cm, and no gap is given where it ends well below the cells' lowest transitions. The index is at 633 nm, from ε∞ in a finite field, with that spectrum's dispersion.", "check_against_measurements": {"summary": "Against measurements on dense films and bulk glasses of oxides and oxynitrides, this method's mean error, and its root-mean-square error in a change, were: density 1% low and 5% (45 cases); Young's modulus 18% low and 21% (29 cases); index 1% high and 3% (34 cases); dielectric constant κ 3% low and 37% (76 cases); Tauc gap 13% low and 23% (31 cases, and 1 with no value). Over amorphous materials of all sorts, they were 1% high and 2% for 50 bond lengths, and 1% high and 13% for 53 coordination numbers. No formation energy or thermal conductivity was compared.", "properties": {"density": {"bar": "met", "least_change_taken_as_resolved": "12%"}, "Young's modulus": {"bar": "missed, with an error in a change of 21% (23% among films), against a bar of 11% and 64% for predicting no change", "least_change_taken_as_resolved": "26%"}, "refractive index": {"bar": "missed, with an error in a change of 4.1% among films, against a bar of 3.5% and 19% for predicting no change", "least_change_taken_as_resolved": "7%"}, "dielectric constant κ": {"bar": "missed, with an error in a change of 37% (45% among films), against a bar of 15% and 90% for predicting no change", "least_change_taken_as_resolved": "57%"}, "Tauc gap": {"bar": "missed, with an error in a change of 23%, against a bar of 9% and 39% for predicting no change", "least_change_taken_as_resolved": "26%"}, "mean bond length": {"bar": "missed, with an error in a change of 2.7% among films, against a bar of 2% and 22% for predicting no change", "least_change_taken_as_resolved": "4%"}, "mean coordination number": {"bar": "missed, with an error in a change of 13% (15% among films), against a bar of 10% and 69% for predicting no change", "least_change_taken_as_resolved": "17%"}}}, "atoms_in_the_cell": {"Hf": 3, "Mg": 8, "O": 65, "Ta": 18, "Zr": 3}, "density_g_per_cm3": 6.801, "youngs_modulus_gpa": 93.224, "mean_coordination": 5.562, "mean_bond_length_angstrom": 2.016, "formation_energy_ev_per_atom": -3.15, "static_dielectric_constant": 14.863, "refractive_index": 1.992, "tauc_gap_ev": 5.08, "bulk_modulus_gpa": 66.978, "shear_modulus_gpa": 36.759, "electronic_dielectric_constant": 3.831, "hse06_gap_between_levels_at_gamma_ev": 4.418, "failures": [], "structure_from_the_learned_potential": {"cubic_cell_side_angstrom": 10.954, "positions_angstrom": {"Hf": [[0.85, 4.701, 3.545], [2.103, 0.537, 2.229], [5.531, 7.665, 9.866]], "Mg": [[4.153, 6.271, 2.132], [7.581, 0.76, 5.22], [0.103, 7.981, 8.707], [0.019, 6.909, 5.737], [2.407, 3.255, 9.336], [3.255, 3.274, 5.86], [9.687, 7.079, 0.577], [4.489, 0.559, 10.14]], "O": [[0.417, 0.507, 3.291], [6.762, 9.288, 10.237], [8.113, 0.596, 9.834], [7.64, 5.321, 6.795], [9.741, 8.716, 1.679], [2.684, 7.319, 0.796], [2.876, 0.268, 8.866], [7.26, 4.044, 4.468], [7.245, 3.373, 1.538], [0.063, 8.577, 4.475], [1.335, 10.888, 0.294], [4.082, 6.798, 8.7], [5.936, 7.517, 5.758], [8.797, 1.13, 1.646], [1.809, 3.554, 4.652], [3.716, 10.809, 1.003], [6.74, 5.879, 9.559], [1.841, 9.309, 2.298], [10.266, 5.164, 5.001], [2.532, 4.2, 7.656], [2.509, 4.976, 2.143], [3.677, 0.113, 3.472], [4.525, 9.644, 7.396], [0.373, 6.942, 10.352], [7.68, 10.187, 7.409], [9.337, 5.216, 9.195], [6.809, 3.299, 9.959], [3.848, 5.952, 5.903], [9.926, 3.328, 7.442], [5.195, 3.903, 7.128], [0.112, 5.784, 1.701], [0.675, 1.949, 9.192], [6.824, 7.876, 8.103], [5.559, 6.706, 0.668], [5.816, 6.108, 3.601], [6.048, 9.577, 2.383], [6.329, 9.991, 5.081], [4.183, 9.093, 10.306], [3.098, 4.798, 10.693], [2.608, 9.342, 5.485], [1.616, 9.034, 9.611], [3.249, 1.32, 6.222], [5.411, 1.223, 8.5], [10.196, 10.074, 9.196], [10.476, 3.241, 2.845], [7.448, 2.228, 6.782], [9.124, 2.069, 4.849], [4.725, 3.793, 4.5], [5.127, 4.497, 1.655], [6.421, 1.45, 3.564], [1.014, 10.617, 7.35], [9.31, 2.813, 10.601], [0.829, 4.373, 10.059], [8.85, 10.72, 3.929], [3.933, 7.902, 3.365], [1.336, 7.001, 7.31], [8.118, 7.89, 3.911], [1.574, 6.618, 4.267], [6.061, 0.89, 0.639], [1.915, 2.423, 1.634], [8.168, 5.87, 0.972], [9.635, 7.306, 7.198], [4.505, 2.245, 2.259], [8.929, 7.894, 9.636], [3.719, 2.386, 10.512]], "Ta": [[1.443, 5.806, 0.397], [3.429, 3.416, 1.108], [6.154, 9.154, 6.732], [6.27, 2.738, 8.109], [9.849, 1.56, 3.178], [2.92, 6.023, 7.476], [9.503, 9.027, 3.448], [8.334, 6.501, 8.27], [5.208, 0.269, 2.387], [2.863, 10.694, 6.943], [7.701, 1.833, 0.284], [0.928, 0.058, 9.293], [10.307, 3.529, 9.266], [5.98, 3.322, 3.183], [2.57, 9.159, 0.267], [6.703, 5.079, 0.373], [2.197, 8.36, 3.952], [8.227, 9.757, 9.203]], "Zr": [[5.815, 5.334, 5.547], [6.097, 8.081, 3.759], [8.951, 3.882, 5.77]]}}, "structure_relaxed_by_dft": {"cubic_cell_side_angstrom": 10.898, "positions_angstrom": {"Hf": [[0.807, 4.67, 3.505], [2.069, 0.543, 2.243], [5.522, 7.67, 9.857]], "Mg": [[4.143, 6.23, 2.15], [7.555, 0.715, 5.291], [0.104, 7.955, 8.637], [0.033, 6.892, 5.706], [2.413, 3.226, 9.273], [3.203, 3.25, 5.812], [9.659, 7.054, 0.552], [4.466, 0.519, 10.101]], "O": [[0.354, 0.446, 3.262], [6.785, 9.253, 10.29], [7.96, 0.621, 9.672], [7.612, 5.277, 6.785], [9.753, 8.704, 1.624], [2.713, 7.29, 0.795], [2.84, 0.277, 8.848], [7.24, 4.022, 4.447], [7.218, 3.345, 1.533], [0.087, 8.538, 4.452], [1.295, 10.836, 0.314], [4.1, 6.78, 8.671], [6.002, 7.443, 5.749], [8.734, 1.065, 1.596], [1.779, 3.492, 4.583], [3.67, 10.759, 1.03], [6.729, 5.893, 9.506], [1.836, 9.255, 2.284], [10.234, 5.166, 4.971], [2.486, 4.178, 7.595], [2.504, 4.952, 2.124], [3.642, 0.085, 3.495], [4.483, 9.579, 7.391], [0.41, 6.919, 10.271], [7.612, 10.203, 7.264], [9.327, 5.197, 9.141], [6.75, 3.31, 9.927], [3.834, 5.974, 5.868], [9.9, 3.297, 7.381], [5.126, 3.922, 7.121], [0.113, 5.771, 1.69], [0.704, 1.952, 9.131], [6.869, 7.981, 8.122], [5.535, 6.68, 0.693], [5.788, 6.051, 3.577], [6.012, 9.481, 2.307], [6.201, 9.939, 4.978], [4.182, 9.111, 10.241], [3.11, 4.784, 10.617], [2.596, 9.27, 5.492], [1.592, 9.005, 9.561], [3.22, 1.318, 6.194], [5.336, 1.224, 8.44], [10.074, 10.05, 9.153], [10.348, 3.209, 2.846], [7.37, 2.238, 6.744], [9.074, 2.01, 4.875], [4.699, 3.767, 4.491], [5.105, 4.463, 1.653], [6.415, 1.427, 3.556], [0.978, 10.524, 7.329], [9.261, 2.776, 10.53], [0.837, 4.351, 10.015], [8.744, 10.639, 3.916], [3.946, 7.862, 3.359], [1.345, 6.978, 7.274], [8.129, 7.826, 3.844], [1.584, 6.558, 4.238], [6.006, 0.871, 0.659], [1.875, 2.416, 1.62], [8.152, 5.842, 0.974], [9.597, 7.307, 7.151], [4.472, 2.212, 2.271], [8.913, 7.842, 9.606], [3.715, 2.364, 10.455]], "Ta": [[1.461, 5.782, 0.384], [3.416, 3.391, 1.109], [6.096, 9.122, 6.65], [6.211, 2.741, 8.084], [9.735, 1.512, 3.168], [2.925, 5.998, 7.455], [9.493, 8.996, 3.394], [8.306, 6.47, 8.231], [5.187, 0.242, 2.421], [2.838, 10.638, 6.931], [7.643, 1.794, 0.246], [0.89, 0.054, 9.262], [10.277, 3.493, 9.206], [5.966, 3.292, 3.171], [2.56, 9.128, 0.28], [6.682, 5.051, 0.381], [2.202, 8.308, 3.944], [8.137, 9.675, 9.095]], "Zr": [[5.79, 5.295, 5.53], [6.107, 8.025, 3.708], [8.934, 3.853, 5.718]]}}, "run_times": ["melt and quench on the learned potential PET-MAD-S 1.6 (with VASP's single points, to correct its pressure), 6 runs (96 to 99 atoms): 6,625 to 8,419 s each on 4 vCPUs (AMD EPYC).", "r²SCAN+rVV10 relaxation in VASP, 6 runs (96 to 99 atoms): 313 to 2,900 s each on 16 vCPUs (AMD EPYC, Intel Xeon).", "r²SCAN response to a field in VASP, 4 runs (96 to 99 atoms): 1,175 to 2,029 s each on 16 vCPUs (AMD EPYC).", "r²SCAN+rVV10 force constants in VASP, 4 runs (96 to 99 atoms): 598 to 716 s each on 16 vCPUs (AMD EPYC).", "r²SCAN+rVV10 elastic constants in VASP, 6 runs (96 to 99 atoms): 739 to 2,180 s each on 16 vCPUs (AMD EPYC, Intel Xeon).", "HSE06 levels in VASP, 4 runs (96 to 99 atoms): 167 to 270 s each on 16 vCPUs (AMD EPYC, Intel Xeon).", "r²SCAN optical spectrum in VASP, 4 runs (96 to 99 atoms): 530 to 951 s each on 16 vCPUs (AMD EPYC, Intel Xeon)."]}